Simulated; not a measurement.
{"title": "On bare NiO(100), one Ni atom takes 2 HCOO", "sort": "removal by an acid", "process": "A model of a step in thermal atomic layer etching. Materials and reagents are varied systematically, so this pair needn't be a known or workable etch.", "surface": "bare NiO(100). The reacting atom is one of the top Ni atoms, chosen for its low coordination. It starts with 5 O as neighbours.", "notation": "Each energy is that of its equation's right side less the left, so it's negative where energy is released. What isn't in square brackets is a gas.", "series": [{"series": "On oxides, a metal atom takes 2 HCOO", "what_changes": "the surface", "here": "bare NiO(100)"}, {"series": "On the (100) face of a rock-salt oxide, a metal atom takes 2 HCOO", "what_changes": "the compound", "here": "NiO"}, {"series": "On bare NiO(100), one Ni atom takes 2 of an anionic ligand", "what_changes": "the ligand", "here": "HCOO"}, {"series": "On bare NiO(100), one Ni atom takes one HCOO after another", "what_changes": "their number", "here": 2}, {"series": "On oxides, a metal atom takes as many HCOO as its valence", "what_changes": "the surface", "here": "bare NiO(100)"}], "method": {"slab": "The slab was cut from the crystal, at r²SCAN+rVV10's lattice, as a stoichiometric and nonpolar one whose ending the learned potential PET-MAD chose. Both its sides were relaxed in r²SCAN+rVV10 before its lowest atoms were held. Its ions start in high spin, in an antiferromagnetic order. The searches for lower electronic states keep that order, and no Hubbard U is used. For this record DFT relaxed all but the 64 held atoms of the slab's 160 (Ni₈₀O₈₀), in a periodic cell of 11.75 by 12.08 Å at 76° (1.38 nm²) that is 27.5 Å high.", "dft": "Plane-wave PAW DFT in our DFT code, with a cutoff of 570 eV (around which the plane waves fade out), the Γ point alone, Gaussian smearing of 0.02 eV and a dipole correction. Each gas is one molecule in a box, at the same cutoff. Structures were converged on r²SCAN+rVV10's own forces, to 0.03 eV/Å unless a doubt says otherwise, by our optimiser, in which a learned potential only chooses the next point. Each energy is then a single point with a search for lower electronic states, magnetic ones included. The values in HSE06-D3(BJ), rev-vdW-DF2, RPBE and ωB97M-V are such single points on r²SCAN+rVV10's structures, and not those methods' own minima or saddles. RPBE has no dispersion term, so can put a state that dispersion binds, as it does a large adsorbed molecule, far too high.", "search": "Each changed surface was searched with the potential PET-MAD-S 1.6, learned from r²SCAN without spin, with D3(BJ) added, in 432 to 480 relaxations from random starts, short hot dynamics, ligands placed anew, hops of anions and hops of protons. That potential was shown Mg in place of Ni, and Zn for the reacting atom. The lowest forms were then annealed and ranked again by a second learned potential, for further starts. Only forms in which every ligand is whole and bonded to the reacting atom, and no other metal atom has moved by over 1.6 Å, were counted. Those counts include a deeper search, from new starts and with more moves of anions, for the surface with 1 HCOO on its Ni atom and 1 H on its O atoms, the surface with 2 HCOO on its Ni atom and 2 H on its O atoms and the surface without its Ni atom and with 2 H in its place. The vacancy was also searched without the limit on moves, which gained 0.1 eV at most. Molecules' shapes and spins were searched with the learned potential OrbMol-v2. DFT relaxed the lowest one or few of each, and its own lowest is given. A lower form may exist.", "crystal": "The bulk crystal is NiO in the space group Fm-3m, relaxed in r²SCAN+rVV10, with a 8×8×8 mesh of k-points. It starts as an antiferromagnet, and its largest moment in μB ends at 1.7 in HSE06-D3(BJ), 1.4 in RPBE, 1.3 in rev-vdW-DF2, 1.6 in r²SCAN+rVV10 and 1.7 in ωB97M-V."}, "known_errors": ["This sort missed our check against whether acetylacetone etches oxide powders continuously, a little or not at all, which tests only an order. Over 9 cases, the energy of an atom's whole removal from one flat face in r²SCAN+rVV10 put 7 of 20 like pairs (35%) in the measured order, where the mark was 75% and chance gives 50%. So these energies alone don't tell which oxides an acid etches. No other acid was tested. Split afterwards, 4 of 6 pairs of one valence were right, but only 3 of the other 14. The likely reason is that these energies lack the entropy of the gas that is used up, and so favour a metal that takes more ligands.", "A search with twice the effort and another seed led DFT to a form of one of the changed surfaces over 0.1 eV lower in 11 of 46 repeated cases (by up to 1.33 eV). Those repeats were made without any deeper search. On halides, slabs with 1.5 to 2.1 times the atoms changed 12 cases' energies by 0.076 eV on average (2.1% of their mean size), and by at most 0.22. VASP, on the same structures and where it found the same total moments, changed 26 cases' energies by 0.035 eV on average (1.3% of their mean size), and by at most 0.18. A finer k-mesh changed 24 cases' energies by 0.007 eV on average (0.2% of their mean size), and by at most 0.08.", "With two or more ligands on the atom, one search alone can miss a far lower form. ", "Molecules and crystals passed our check of the changes between like cases, against measured or tabulated enthalpies, which include the vibrations that these energies lack. r²SCAN+rVV10's mean errors, with their shares of the enthalpies' mean size, were 0.17 eV (5%) for 19 sublimations of halides, 0.10 eV (9%) for 13 gaseous dimers and adducts, 0.31 eV (33%) for 9 gas reactions that each exchange two to four F for Cl (half of it from InF₃ alone) and 0.33 eV (35%) for 4 reactions that form gaseous acetylacetonates. In the first two groups its values mostly lie above the enthalpies. On r²SCAN+rVV10's structures the four shares were 4, 8, 50 and 52% in HSE06-D3(BJ); 11, 10, 39 and 46% in rev-vdW-DF2; 43, 42, 41 and 53% in RPBE; 4, 5, 35 and 24% in ωB97M-V.", "Energies are electronic ones, extrapolated to no smearing, with no zero-point, thermal or entropy terms and no spin–orbit coupling. They hold for this slab and coverage, and the slab's size wasn't varied for this case.", "These are differences between minima. No barrier was calculated, nor any decomposition of the ligands, and each gas is the one written molecule, though some would condense or form larger ones."], "values": [{"quantity": "energy to take up the last ligand from its acid", "definition": "[the surface with 1 HCOO on its Ni atom and 1 H on its O atoms] + HCOOH → [the surface with 2 HCOO on its Ni atom and 2 H on its O atoms]", "eV": {"r²SCAN+rVV10": -0.87, "HSE06-D3(BJ)": -0.68, "rev-vdW-DF2": -0.78, "RPBE": 0.05, "ωB97M-V": -0.66}, "agreement": "The 4 methods with dispersion agree on the sign, and span 0.21 eV, or 24% of r²SCAN+rVV10's value. RPBE, without dispersion, has the opposite sign to r²SCAN+rVV10."}, {"quantity": "energy for the atom to leave with its ligands", "definition": "[the surface with 2 HCOO on its Ni atom and 2 H on its O atoms] → [the surface without its Ni atom and with 2 H in its place] + Ni(HCOO)₂", "eV": {"r²SCAN+rVV10": 3.41, "HSE06-D3(BJ)": 3.21, "rev-vdW-DF2": 2.93, "RPBE": 1.25, "ωB97M-V": 3.21}, "agreement": "The 4 methods with dispersion agree on the sign, and span 0.48 eV, or 14% of r²SCAN+rVV10's value. RPBE, without dispersion, has the same sign as r²SCAN+rVV10."}, {"quantity": "energy of the whole removal from this site", "definition": "[the starting surface] + 2 HCOOH → [the surface without its Ni atom and with 2 H in its place] + Ni(HCOO)₂", "eV": {"r²SCAN+rVV10": 1.03, "HSE06-D3(BJ)": 1.17, "rev-vdW-DF2": 0.85, "RPBE": 0.74, "ωB97M-V": 1.16}, "agreement": "The 4 methods with dispersion agree on the sign, and span 0.32 eV, or 31% of r²SCAN+rVV10's value. RPBE, without dispersion, has the same sign as r²SCAN+rVV10."}, {"quantity": "energy of the whole removal from the bulk crystal", "definition": "[one Ni atom's share of the bulk crystal] + 2 HCOOH → Ni(HCOO)₂ + H₂O", "eV": {"r²SCAN+rVV10": 1.44, "HSE06-D3(BJ)": 1.38, "rev-vdW-DF2": 1.18, "RPBE": 0.43, "ωB97M-V": 1.41}, "agreement": "The 4 methods with dispersion agree on the sign, and span 0.26 eV, or 18% of r²SCAN+rVV10's value. RPBE, without dispersion, has the same sign as r²SCAN+rVV10."}], "notes": ["With 2 HCOO, a form with a ligand on a neighbouring atom may lie lower.", "For Ni(HCOO)₂, a form whose total moment is 2 μB smaller lies only 0.02 eV higher in r²SCAN+rVV10. The other methods didn't calculate it.", "HSE06-D3(BJ)'s values are less sure, since the program warned of the starting surface, the surface with 1 HCOO on its Ni atom and 1 H on its O atoms, the surface with 2 HCOO on its Ni atom and 2 H on its O atoms and the surface without its Ni atom and with 2 H in its place (dispersion reference change).", "D3's coefficients for Ni switch near these structures, by a step of about 0.07 eV for each such atom, so HSE06-D3(BJ)'s values, and any that build on them, are less sure."], "states": {"about": "All of these are r²SCAN+rVV10's, unless a key names another method. An atom's number is its place in the cell, and a bonded neighbour is any atom within about 1.3 times the sum of the covalent radii. Atoms' moments are Hirshfeld's. A slab's gap and edges are those of the whole thin slab at its k-points, surface states and underside included, so they aren't the material's own. Where a molecule has no bound empty level, its LUMO is a state of its box. The dipole is the whole cell's, and is positive where its positive end is on top. Numbers differ from state to state. Positions are those of the reacting atom, its ligands and their bonded neighbours, or of the atoms around a vacancy, with the vacuum along +z.", "each": [{"state": "the starting surface", "formula": "Ni₈₀O₈₀", "bonded_neighbours_Å": {"Ni76": "O123 2.05, O131 2.07, O142 2.07, O139 2.08, O138 2.08"}, "bonds_that_tie_it_to_the_surface_Å": {"Ni76": [2.05, 2.07, 2.07, 2.08, 2.08]}, "bader_charges_e": {"Ni76": 1.24}, "moments_muB": {"cell": 0.0, "Ni76": -1.6, "sizes on the other Ni": "1.55 to 1.60"}, "gap_eV": {"r²SCAN+rVV10": 1.92, "HSE06-D3(BJ)": 3.71}, "band_edges_from_the_vacuum_eV": {"r²SCAN+rVV10": {"highest_filled": -4.81, "lowest_empty": -2.89}, "HSE06-D3(BJ)": {"highest_filled": -5.58, "lowest_empty": -1.87}}, "dipole_e_Å": 0.0, "positions_Å": "Ni76 4.41 7.27 14.25; O123 4.41 7.30 12.20; O131 2.94 5.81 14.26; O138 2.94 8.74 14.26; O139 5.88 8.74 14.26; O142 5.88 5.81 14.26"}, {"state": "the surface with 1 HCOO on its Ni atom and 1 H on its O atoms", "formula": "Ni₈₀CH₂O₈₂", "other_starts_relaxed_by_dft_lie_higher_by_eV": [0.01, 0.01, 0.07], "bonded_neighbours_Å": {"Ni76": "O163 1.98, O139 2.03, O138 2.10, O123 2.13, O142 2.15", "H165": "O131 0.97"}, "bonds_that_tie_it_to_the_surface_Å": {"Ni76": [2.03, 2.1, 2.13, 2.15]}, "ligands'_bonds_to_metal_atoms_Å": ["HCOO: O161–Ni71 2.00, O163–Ni76 1.98"], "rise_from_its_starting_place_Å": 0.12, "bader_charges_e": {"Ni76": 1.28, "O161": -1.24, "O163": -1.25, "sum over the ligands": -0.73}, "moments_muB": {"cell": 0.0, "Ni76": -1.6, "sizes on the other Ni": "1.55 to 1.61"}, "gap_eV": {"r²SCAN+rVV10": 1.84, "HSE06-D3(BJ)": 3.69}, "dipole_e_Å": -0.14}, {"state": "the surface with 2 HCOO on its Ni atom and 2 H on its O atoms", "formula": "Ni₈₀C₂H₄O₈₄", "other_starts_relaxed_by_dft_lie_higher_by_eV": [0.03, 0.04, 0.13, 0.19], "bonded_neighbours_Å": {"Ni76": "O142 1.88, O169 1.97, O139 1.97, O163 2.10", "H161": "O131 0.97", "H162": "O138 0.98"}, "bonds_that_tie_it_to_the_surface_Å": {"Ni76": [1.88, 1.97]}, "ligands'_bonds_to_metal_atoms_Å": ["HCOO: O163–Ni76 2.10, O163–Ni78 2.12, O165–Ni59 2.04", "HCOO: O167–Ni71 2.02, O169–Ni76 1.97"], "rise_from_its_starting_place_Å": 0.93, "bader_charges_e": {"Ni76": 1.23, "O163": -1.24, "O165": -1.23, "O167": -1.23, "O169": -1.27, "sum over the ligands": -1.44}, "moments_muB": {"cell": 0.0, "Ni76": -1.59, "sizes on the other Ni": "1.55 to 1.61"}, "gap_eV": {"r²SCAN+rVV10": 1.32, "HSE06-D3(BJ)": 3.33}, "band_edges_from_the_vacuum_eV": {"r²SCAN+rVV10": {"highest_filled": -4.68, "lowest_empty": -3.36}, "HSE06-D3(BJ)": {"highest_filled": -5.48, "lowest_empty": -2.14}}, "dipole_e_Å": 0.1, "positions_Å": "Ni59 7.36 4.38 14.39; Ni71 4.46 10.27 14.36; Ni76 5.22 7.19 15.18; Ni78 7.49 7.29 14.27; O131 2.78 5.74 14.58; O138 2.71 8.78 14.35; O139 5.94 8.79 14.28; O142 5.81 5.70 14.20; H161 2.94 5.89 15.52; H162 3.17 8.49 15.16; O163 6.98 7.00 16.31; C164 7.24 5.88 16.90; O165 7.37 4.75 16.40; H166 7.36 5.96 17.99; O167 4.44 10.21 16.38; C168 4.29 9.18 17.05; O169 4.10 7.99 16.58; H170 4.28 9.26 18.14"}, {"state": "HCOOH", "formula": "CH₂O₂", "bonded_neighbours_Å": {"H1": "O2 0.97"}, "bader_charges_e": {"H1": 0.59, "O4": -1.21}}, {"state": "the surface without its Ni atom and with 2 H in its place", "formula": "Ni₇₉H₂O₈₀", "other_starts_relaxed_by_dft_lie_higher_by_eV": [0.19], "bonded_neighbours_Å": {"H160": "O138 0.97", "H161": "O130 0.97", "O130": "H161 0.97, Ni52 2.09, Ni53 2.14, Ni66 2.16, Ni54 2.16", "O138": "H160 0.97, Ni73 2.09, Ni72 2.13, Ni71 2.15, Ni77 2.18", "O122": "Ni45 1.98, Ni52 2.02, Ni73 2.02, Ni70 2.05, Ni76 2.05", "O141": "Ni59 1.97, Ni77 2.04, Ni70 2.04, Ni54 2.04", "O137": "Ni78 1.96, Ni71 2.04, Ni76 2.04, Ni66 2.04"}, "moments_muB": {"cell": 2.0, "sizes on the other Ni": "1.54 to 1.61"}, "gap_eV": {"r²SCAN+rVV10": 1.74, "HSE06-D3(BJ)": 3.6}, "dipole_e_Å": 0.1, "positions_Å": "O122 4.41 7.29 12.10; O130 2.94 5.82 14.30; O137 2.82 8.86 14.29; O138 5.87 8.75 14.29; O141 5.99 5.70 14.28; H160 5.27 8.11 14.70; H161 3.56 6.43 14.72"}, {"state": "Ni(HCOO)₂", "formula": "NiC₂H₂O₄", "other_starts_relaxed_by_dft_lie_higher_by_eV": [0.02, 0.13], "bonded_neighbours_Å": {"Ni1": "O4 1.97, O6 1.97, O8 2.01, O2 2.01, C7 2.30, C3 2.30"}, "bader_charges_e": {"Ni1": 1.25, "O2": -1.19, "O4": -1.2, "O6": -1.2, "O8": -1.19}, "moments_muB": {"molecule": 2.0, "Ni1": 1.67}, "homo_lumo_gap_eV": {"r²SCAN+rVV10": 2.6, "HSE06-D3(BJ)": 4.83}, "positions_Å": "Ni1 7.99 9.45 7.27; O2 7.41 10.30 9.00; C3 8.42 11.04 8.87; O4 9.16 10.92 7.85; H5 8.65 11.79 9.63; O6 6.83 8.15 6.36; C7 7.56 7.23 6.84; O8 8.56 7.54 7.54; H9 7.32 6.18 6.65"}, {"state": "H₂O", "formula": "H₂O", "bonded_neighbours_Å": {"H1": "O2 0.96"}, "bader_charges_e": {"H1": 0.57, "O2": -1.14}}]}, "run_times": ["r²SCAN+rVV10 relaxation in our DFT code, with the learned potential PET-MAD choosing the steps, 14 runs (160 to 170 atoms): 328 to 751 s each on 16 vCPUs (AMD EPYC).", "r²SCAN+rVV10 single point in our DFT code, with a search for lower electronic states, 14 runs (160 to 170 atoms): 164 to 259 s each on 16 vCPUs (AMD EPYC).", "search for low forms with the learned potential PET-MAD and D3(BJ), 8 runs (161 to 170 atoms): 908 to 4,097 s each on 16 vCPUs (AMD EPYC, Intel Xeon).", "search for low forms with the learned potential PET-MAD and D3(BJ) (160 atoms): 2,071 s on 32 vCPUs (AMD EPYC).", "rev-vdW-DF2 single point in our DFT code, with a search for lower electronic states, 5 runs (160 to 170 atoms): 80 to 163 s each on 16 vCPUs (AMD EPYC).", "RPBE single point in our DFT code, with a search for lower electronic states, 5 runs (160 to 170 atoms): 66 to 111 s each on 16 vCPUs (AMD EPYC).", "HSE06-D3(BJ) single point in our DFT code, with a search for lower electronic states, 2 runs (160 to 161 atoms): 31 to 34 s each on one H200.", "ωB97M-V single point in our DFT code, with a search for lower electronic states, 2 runs (160 to 161 atoms): 80 to 82 s each on one H200.", "anneals by molecular dynamics, and relaxations with a learned potential, and not DFT, 4 runs (161 to 170 atoms): 106 to 135 s each on one shared H100.", "HSE06-D3(BJ) single point in our DFT code, with a search for lower electronic states, 3 runs (161 to 170 atoms): 36 to 50 s each on one H100.", "ωB97M-V single point in our DFT code, with a search for lower electronic states, 3 runs (161 to 170 atoms): 92 to 121 s each on one H100.", "search for a molecule's low forms with the learned potential OrbMol-v2, 3 runs (3 to 9 atoms): 8 to 58 s each on 8 vCPUs (AMD EPYC).", "r²SCAN+rVV10 relaxation of a molecule in our DFT code, with the learned potential OrbMol-v2 choosing the steps, 5 runs (3 to 9 atoms): 14 to 173 s each on 16 vCPUs (AMD EPYC).", "r²SCAN+rVV10 single point of a molecule in our DFT code, with a search for lower electronic states, 3 runs (3 to 9 atoms): 32 to 228 s each on 8 vCPUs (AMD EPYC).", "rev-vdW-DF2 single point of a molecule in our DFT code, with a search for lower electronic states, 2 runs (3 to 5 atoms): 18 to 21 s each on 8 vCPUs (AMD EPYC).", "RPBE single point of a molecule in our DFT code, with a search for lower electronic states, 2 runs (3 to 5 atoms): 11 to 13 s each on 8 vCPUs (AMD EPYC).", "HSE06-D3(BJ) single point of a molecule in our DFT code, with a search for lower electronic states, 2 runs (3 to 5 atoms): 20 to 28 s each on 8 vCPUs (AMD EPYC).", "ωB97M-V single point of a molecule in our DFT code, with a search for lower electronic states, 2 runs (3 to 5 atoms): 66 to 72 s each on 8 vCPUs (AMD EPYC).", "r²SCAN+rVV10 single point of a molecule in our DFT code, with a search for lower electronic states, 2 runs (9 atoms): 51 to 85 s each on 16 vCPUs (AMD EPYC).", "rev-vdW-DF2 single point of a molecule in our DFT code, with a search for lower electronic states (9 atoms): 27 s on 16 vCPUs (AMD EPYC).", "RPBE single point of a molecule in our DFT code, with a search for lower electronic states (9 atoms): 17 s on 16 vCPUs (AMD EPYC).", "HSE06-D3(BJ) single point of a molecule in our DFT code, with a search for lower electronic states (9 atoms): 12 s on one H200.", "ωB97M-V single point of a molecule in our DFT code, with a search for lower electronic states (9 atoms): 23 s on one H200.", "r²SCAN+rVV10 single point of the bulk crystal in our DFT code, with a search for lower electronic states (4 atoms): 8 s on 16 vCPUs (AMD EPYC).", "rev-vdW-DF2 single point of the bulk crystal in our DFT code, with a search for lower electronic states (4 atoms): 5 s on 16 vCPUs (AMD EPYC).", "RPBE single point of the bulk crystal in our DFT code, with a search for lower electronic states (4 atoms): 6 s on 16 vCPUs (AMD EPYC).", "HSE06-D3(BJ) single point of the bulk crystal in our DFT code, with a search for lower electronic states (4 atoms): 15 s on one H100.", "ωB97M-V single point of the bulk crystal in our DFT code, with a search for lower electronic states (4 atoms): 19 s on one H100."]}